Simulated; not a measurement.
{"formula": "TlCuHgS2", "space_group": "P2/c", "property": "spin–orbit splittings at the band edges", "method": {"name": "r²SCAN with spin–orbit coupling", "program": "dft", "known_error": "In our tests on 11 semiconductors with no atom heavier than tellurium, r²SCAN's split-off energies were typically 5% under the measured ones (in Carrier and Wei, arXiv:cond-mat/0403409), while its gaps are usually too narrow, and its spin splittings have had only one test against measurement (Sakano et al., arXiv:1205.3005)."}, "notes": ["The bands, and so the gap, were made self-consistent with spin–orbit coupling, with no atom moved.", "The crystal has an inversion, which with time reversal keeps every level twofold, so no band's spins are split.", "Coordinates of k are in the reciprocal axes of the conventional cell.", "The remaining notes are on the crystal's structure and ground state.", "r²SCAN+rVV10 puts Cu's and Ag's filled d levels too high, so such a compound's gap is typically 0.6 to 1.1 eV too narrow, and can close."], "structure": {"cell": {"a": 6.714, "b": 5.146, "c": 7.234, "beta": 105.6}, "sites": [["Tl", "2e", 0, 0.3102, 0.25], ["Cu", "2b", 0.5, 0.5, 0], ["Hg", "2f", 0.5, 0.9244, 0.25], ["S", "4g", 0.263, 0.2136, 0.9609]], "relaxed_in": "r²SCAN+rVV10", "starting_structure": "a calculated one from the Alexandria database"}, "values": {"r²SCAN_gap_without_the_coupling_eV": 0.46, "r²SCAN_gap_with_the_coupling_eV": 0.4, "valence_top_at": "zone-boundary point k = (0, 0.5, 0)", "conduction_bottom_at": "zone-boundary point k = (0.5, 0, 0)", "valence_spin_splitting_meV": 0, "valence_spin_splitting_coefficient_α_eV_Å": 0, "conduction_spin_splitting_meV": 0, "conduction_spin_splitting_coefficient_α_eV_Å": 0}, "ground_state": {"method": "r²SCAN+rVV10", "program": "dft", "energy_above_hull_meV_per_atom": 71, "magnetic_order": "none"}, "notes_on_the_results": {"notes": ["Without the coupling, neither edge is a threefold level that lies clear of the other bands, so no split-off energy is given."]}, "run_times": {"this_property": ["r²SCAN single point, 2 runs (10 atoms): 7 s (40 k-points) and 16 s (150 k-points) on 4 vCPUs (Intel Xeon).", "r²SCAN single point with band energies (10 atoms, 90 k-points, bands at 166 k-points): 11 s on 16 vCPUs (Intel Xeon).", "r²SCAN single point with band energies (10 atoms, 90 k-points, bands at 40 k-points): 21 s on 4 vCPUs (Intel Xeon).", "r²SCAN+SOC single point with band energies (10 atoms, 60 k-points, with a search for the band edges over many further k-points): 19 s on 16 vCPUs (Intel Xeon).", "Together these used 11 vCPU-minutes."]}}